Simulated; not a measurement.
{"formula": "La2Pt6AlGe", "space_group": "C2/m", "property": "electric field gradients and quadrupole couplings", "method": {"name": "r²SCAN", "program": "dft", "known_error": "These runs use's own PAW data, which differ from the ground state's."}, "notes": ["The gradients are for atoms at rest. Vzz is the tensor's principal value of largest size. A coupling is the size of eQVzz/h, for the isotope's tabulated quadrupole moment Q (Stone, IAEA, INDC(NDS)-0833, 2021). A site's number counts its element's sites in the structure's order.", "Spin–orbit coupling is left out, which can move the gradients at and beside Pt. In our tests it moved some heavy elements' by next to nothing, and Bi's in Bi₂Se₃ by over half."], "caution": "Some of these results are doubtful; see the notes after them.", "structure": {"cell": {"a": 11.979, "b": 5.487, "c": 8.426, "beta": 132.38}, "sites": [["La", "4i", 0.2526, 0, 0.799], ["Pt", "4i", 0.248, 0, 0.3822], ["Pt", "8j", 0.0047, 0.2514, 0.2528], ["Al", "2a", 0, 0, 0], ["Ge", "2d", 0, 0.5, 0.5]], "relaxed_in": "r²SCAN", "starting_structure": "a calculated one from the Alexandria database"}, "values": {"sites": {"La": {"Vzz_1e21_V_per_m2": -2.61, "asymmetry": 0.17, "isotope": "139La", "quadrupole_coupling_size_MHz": 13.0, "highest_NQR_line_MHz": 2.77}, "Pt1": {"Vzz_1e21_V_per_m2": -22.4, "asymmetry": 0.06, "Vzz_axis": "at 22° to its shortest bond (to Ge)"}, "Pt2": {"Vzz_1e21_V_per_m2": -26.3, "asymmetry": 0.31, "Vzz_axis": "at 40° to its shortest bond (to Al)"}, "Al": {"Vzz_1e21_V_per_m2": -3.7, "asymmetry": 0.18, "isotope": "27Al", "quadrupole_coupling_size_MHz": 13.1, "highest_NQR_line_MHz": 3.91}, "Ge": {"Vzz_1e21_V_per_m2": -8.79, "asymmetry": 0.1, "isotope": "73Ge", "quadrupole_coupling_size_MHz": 41.7, "highest_NQR_line_MHz": 6.94}}}, "ground_state": {"method": "r²SCAN", "program": "dft", "energy_above_hull_meV_per_atom": 93, "magnetic_order": "none"}, "notes_on_the_results": {"notes": ["By Löwdin's projections in the DFT code, Pt1's d orbitals hold 9.06 electrons, and dxy + dx²−y² − (dxz + dyz)/2 − dz² is +0.18, with z along the axis of Vzz; Pt2's d orbitals hold 9.05 electrons, and dxy + dx²−y² − (dxz + dyz)/2 − dz² is +0.11, with z along the axis of Vzz. These counts move charge from anions to cations, so they compare only between sites with like neighbours, and to about 0.03 electron. A positive imbalance makes Vzz more positive, but uneven p orbitals, which aren't counted, often outweigh it.", "The gradient at Pt1 and Pt2 is what is left of large parts that cancel.", "At La, Al and Ge, a coarser mesh of k-points may change the gradient by up to a quarter, or by 0.04 × 10²¹ V/m² where it is small.", "We haven't compared a gradient at Pt1 and Pt2 with measurement, so the known error doesn't cover it."]}, "run_times": {"this_property": ["r²SCAN single point with electric field gradients (10 atoms, 2,048 k-points): 87 s on 16 vCPUs (Intel Xeon).", "r²SCAN single point with electric field gradients on a coarser k-mesh as a check (10 atoms, 900 k-points): 3.6 min on 4 vCPUs (Intel Xeon).", "r²SCAN single point (10 atoms, 486 k-points): 40 s on 16 vCPUs (Intel Xeon).", "Together these used 48 vCPU-minutes."]}}